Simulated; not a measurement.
{"material": "amorphous Y₀.₆Al₀.₄O₁.₀₉N₀.₂₇ on GaN", "family": "amorphous insulators on GaN and silicon carbide", "design": {"channel": "GaN", "host": "Y", "guest": "Al", "share": 0.4, "nitrogen": 0.2}, "what": "one periodic stack of amorphous Y₀.₆Al₀.₄O₁.₀₉N₀.₂₇ and GaN(0001), with two interfaces", "formula": "Al20Ga120Y30H18N136O60", "method": "Quenched from the melt with the learned potential PET-MAD, and partly relaxed in r²SCAN with the channel's inner planes held. The barriers use this stack's line-up, HSE06 edges for the channel, and dielectric-dependent PBE0 edges for the vibrating glass. The channel is two mirrored halves, whose backs are capped with hydrogen and face each other across a gap.", "check_against_measurements": {"summary": "Barriers for holes were compared with 18 photoemission values from three groups, mostly of simple oxides on GaN. A change of insulator within one group's values was 0.63 eV off, against 1.03 eV for predicting no change, but among the metal oxides alone it was hardly better than predicting no change. Barriers for electrons failed the same check (1.6 eV off, no better than no change), and oxynitrides, the interface's own dipole and the other properties are unchecked.", "properties": {"barrier for holes": {"bar": "missed, with an error in a change of 0.63 eV, where 0.5 was allowed and predicting no change gives 1.03", "least_change_taken_as_resolved": "0.65 eV"}}, "failed": {"barrier for electrons": "an error in a change of 1.63 eV, against a bar of 0.50 and 1.60 for predicting no change"}}, "known_limit": "Against 12 measured cases on GaN and SiC, ten of this method's conduction edges were within about 0.8 eV, as often high as low. MgO's was about 3 eV too low, and that of an oxide of Al and Ti 1.5 eV too high. So a change in the barrier for electrons between insulators was no better than predicting none.", "caveats": ["By our own rule, a cell is partly crystallised if its cations' strongest Bragg peak is over half a perfect crystal's. Glassy ones have 0.15 to 0.4 of it, and some lie between.", "The hybrid's gaps of these glasses can miss those of real films by about 2 eV either way. Silica's is 9.9 eV against a measured 8.9 (Afanas'ev and Stesmans, 2000), and MgO's barriers on GaN are 2.3 eV for holes and 0.1 for electrons, against a measured 1.2 and 2.8 (Supardan and colleagues, 2019)."], "quench_ps": 13.8, "partly_crystallised": false, "strongest_bragg_peak_of_the_cations": 0.182, "barriers_ev": {"electrons": 2.092, "holes": -0.518}, "r2scan_gap_at_one_k_point_ev": 0.842, "largest_force_left_ev_angstrom": 0.109, "structure_from_learned_potential": {"lattice_angstrom": [[9.567, 5.524, 0.0], [-9.567, 5.524, 0.0], [0.0, 0.0, 48.021]], "sites_fractional": [["Ga", 0.0103, 0.4987, 0.5857], ["Ga", 0.176, 0.8325, 0.584], ["Ga", 0.0014, 0.9981, 0.5841], ["Ga", 0.1677, 0.3316, 0.5755], ["Ga", 0.3402, 0.672, 0.5827], ["Ga", 0.3369, 0.1676, 0.5859], ["Ga", 0.4933, 0.4984, 0.59], ["Ga", 0.6716, 0.838, 0.5866], ["Ga", 0.5067, 0.0071, 0.5824], ["Ga", 0.6623, 0.3355, 0.5869], ["Ga", 0.8329, 0.6662, 0.5774], ["Ga", 0.833, 0.1652, 0.5827], ["N", 0.1697, 0.6658, 0.5702], ["N", 0.3354, 0.0026, 0.5704], ["N", 0.169, 0.1644, 0.5706], ["N", 0.3344, 0.5015, 0.5705], ["N", 0.508, 0.838, 0.5704], ["N", 0.4991, 0.3378, 0.5722], ["N", 0.6632, 0.6642, 0.5726], ["N", 0.8366, 0.9986, 0.5704], ["N", 0.6706, 0.1756, 0.5704], ["N", 0.8378, 0.4988, 0.5731], ["N", 0.0052, 0.8314, 0.5712], ["N", 0.0005, 0.332, 0.5696], ["Ga", 0.167, 0.6665, 0.53], ["Ga", 0.3339, 0.0007, 0.5301], ["Ga", 0.1675, 0.1643, 0.5293], ["Ga", 0.3361, 0.5023, 0.5294], ["Ga", 0.502, 0.8347, 0.53], ["Ga", 0.4999, 0.3343, 0.5315], ["Ga", 0.6635, 0.6662, 0.5306], ["Ga", 0.8332, 0.9991, 0.5302], ["Ga", 0.6667, 0.1681, 0.5301], ["Ga", 0.8333, 0.497, 0.5304], ["Ga", 0.0025, 0.8344, 0.5295], ["Ga", 0.9981, 0.3332, 0.5289], ["N", 0.0, 0.5, 0.5169], ["N", 0.1667, 0.8333, 0.5169], ["N", 0.0, 0.0, 0.5169], ["N", 0.1667, 0.3333, 0.5169], ["N", 0.3333, 0.6667, 0.5169], ["N", 0.3333, 0.1667, 0.5169], ["N", 0.5, 0.5, 0.5169], ["N", 0.6667, 0.8333, 0.5169], ["N", 0.5, 0.0, 0.5169], ["N", 0.6667, 0.3333, 0.5169], ["N", 0.8333, 0.6667, 0.5169], ["N", 0.8333, 0.1667, 0.5169], ["Ga", 0.0, 0.5, 0.4761], ["Ga", 0.1667, 0.8333, 0.4761], ["Ga", 0.0, 0.0, 0.4761], ["Ga", 0.1667, 0.3333, 0.4761], ["Ga", 0.3333, 0.6667, 0.4761], ["Ga", 0.3333, 0.1667, 0.4761], ["Ga", 0.5, 0.5, 0.4761], ["Ga", 0.6667, 0.8333, 0.4761], ["Ga", 0.5, 0.0, 0.4761], ["Ga", 0.6667, 0.3333, 0.4761], ["Ga", 0.8333, 0.6667, 0.4761], ["Ga", 0.8333, 0.1667, 0.4761], ["N", 0.1667, 0.6667, 0.4628], ["N", 0.3333, 1.0, 0.4628], ["N", 0.1667, 0.1667, 0.4628], ["N", 0.3333, 0.5, 0.4628], ["N", 0.5, 0.8333, 0.4628], ["N", 0.5, 0.3333, 0.4628], ["N", 0.6667, 0.6667, 0.4628], ["N", 0.8333, 1.0, 0.4628], ["N", 0.6667, 0.1667, 0.4628], ["N", 0.8333, 0.5, 0.4628], ["N", 0.0, 0.8333, 0.4628], ["N", 1.0, 0.3333, 0.4628], ["Ga", 0.1667, 0.6667, 0.422], ["Ga", 0.3333, 1.0, 0.422], ["Ga", 0.1667, 0.1667, 0.422], ["Ga", 0.3333, 0.5, 0.422], ["Ga", 0.5, 0.8333, 0.422], ["Ga", 0.5, 0.3333, 0.422], ["Ga", 0.6667, 0.6667, 0.422], ["Ga", 0.8333, 1.0, 0.422], ["Ga", 0.6667, 0.1667, 0.422], ["Ga", 0.8333, 0.5, 0.422], ["Ga", 0.0, 0.8333, 0.422], ["Ga", 1.0, 0.3333, 0.422], ["N", 0.0, 0.5, 0.4087], ["N", 0.1667, 0.8333, 0.4087], ["N", 0.0, 0.0, 0.4087], ["N", 0.1667, 0.3333, 0.4087], ["N", 0.3333, 0.6667, 0.4087], ["N", 0.3333, 0.1667, 0.4087], ["N", 0.5, 0.5, 0.4087], ["N", 0.6667, 0.8333, 0.4087], ["N", 0.5, 0.0, 0.4087], ["N", 0.6667, 0.3333, 0.4087], ["N", 0.8333, 0.6667, 0.4087], ["N", 0.8333, 0.1667, 0.4087], ["Ga", 0.0, 0.5, 0.3679], ["Ga", 0.1667, 0.8333, 0.3679], ["Ga", 0.0, 0.0, 0.3679], ["Ga", 0.1667, 0.3333, 0.3679], ["Ga", 0.3333, 0.6667, 0.3679], ["Ga", 0.3333, 0.1667, 0.3679], ["Ga", 0.5, 0.5, 0.3679], ["Ga", 0.6667, 0.8333, 0.3679], ["Ga", 0.5, 0.0, 0.3679], ["Ga", 0.6667, 0.3333, 0.3679], ["Ga", 0.8333, 0.6667, 0.3679], ["Ga", 0.8333, 0.1667, 0.3679], ["N", 0.1667, 0.6667, 0.3546], ["N", 0.3333, 1.0, 0.3546], ["N", 0.1667, 0.1667, 0.3546], ["N", 0.3333, 0.5, 0.3546], ["N", 0.5, 0.8333, 0.3546], ["N", 0.5, 0.3333, 0.3546], ["N", 0.6667, 0.6667, 0.3546], ["N", 0.8333, 1.0, 0.3546], ["N", 0.6667, 0.1667, 0.3546], ["N", 0.8333, 0.5, 0.3546], ["N", 0.0, 0.8333, 0.3546], ["N", 1.0, 0.3333, 0.3546], ["H", 0.3333, 1.0, 0.3334], ["H", 0.1667, 0.1667, 0.3334], ["H", 0.3333, 0.5, 0.3334], ["H", 0.5, 0.8333, 0.3334], ["H", 0.6667, 0.6667, 0.3334], ["H", 0.6667, 0.1667, 0.3334], ["H", 0.8333, 0.5, 0.3334], ["H", 0.0, 0.8333, 0.3334], ["H", 1.0, 0.3333, 0.3334], ["Ga", 0.9947, 0.4969, 0.9981], ["Ga", 0.1641, 0.8309, 0.9998], ["Ga", 0.9994, 0.9973, 0.001], ["Ga", 0.1637, 0.3331, 0.0018], ["Ga", 0.3299, 0.6658, 0.0012], ["Ga", 0.3309, 0.1688, 0.0029], ["Ga", 0.4984, 0.5008, 0.0002], ["Ga", 0.6657, 0.8315, 0.9976], ["Ga", 0.4993, 0.0017, 0.0079], ["Ga", 0.6634, 0.3365, 0.9991], ["Ga", 0.8267, 0.6635, 0.9987], ["Ga", 0.8322, 0.1666, 0.9978], ["N", 0.1629, 0.6655, 0.013], ["N", 0.3302, 0.9988, 0.0141], ["N", 0.1634, 0.1661, 0.0147], ["N", 0.3314, 0.5003, 0.0142], ["N", 0.4997, 0.8341, 0.0131], ["N", 0.4985, 0.3339, 0.0142], ["N", 0.6641, 0.6671, 0.0137], ["N", 0.8311, 0.9996, 0.0119], ["N", 0.6673, 0.1696, 0.0125], ["N", 0.8287, 0.499, 0.013], ["N", 0.997, 0.8289, 0.0128], ["N", 0.995, 0.3312, 0.0131], ["Ga", 0.1655, 0.666, 0.0538], ["Ga", 0.331, 0.9995, 0.0554], ["Ga", 0.1656, 0.1667, 0.0549], ["Ga", 0.3335, 0.4996, 0.0545], ["Ga", 0.5006, 0.8312, 0.0547], ["Ga", 0.5008, 0.3345, 0.0545], ["Ga", 0.6668, 0.6667, 0.0538], ["Ga", 0.8326, 0.9999, 0.0533], ["Ga", 0.6697, 0.1699, 0.0546], ["Ga", 0.8333, 0.5007, 0.0535], ["Ga", 0.9988, 0.832, 0.0538], ["Ga", 0.9992, 0.3336, 0.0538], ["N", 0.0, 0.5, 0.0674], ["N", 0.1667, 0.8333, 0.0674], ["N", 0.0, 0.0, 0.0674], ["N", 0.1667, 0.3333, 0.0674], ["N", 0.3333, 0.6667, 0.0674], ["N", 0.3333, 0.1667, 0.0674], ["N", 0.5, 0.5, 0.0674], ["N", 0.6667, 0.8333, 0.0674], ["N", 0.5, 0.0, 0.0674], ["N", 0.6667, 0.3333, 0.0674], ["N", 0.8333, 0.6667, 0.0674], ["N", 0.8333, 0.1667, 0.0674], ["Ga", 0.0, 0.5, 0.1082], ["Ga", 0.1667, 0.8333, 0.1082], ["Ga", 0.0, 0.0, 0.1082], ["Ga", 0.1667, 0.3333, 0.1082], ["Ga", 0.3333, 0.6667, 0.1082], ["Ga", 0.3333, 0.1667, 0.1082], ["Ga", 0.5, 0.5, 0.1082], ["Ga", 0.6667, 0.8333, 0.1082], ["Ga", 0.5, 0.0, 0.1082], ["Ga", 0.6667, 0.3333, 0.1082], ["Ga", 0.8333, 0.6667, 0.1082], ["Ga", 0.8333, 0.1667, 0.1082], ["N", 0.1667, 0.6667, 0.1215], ["N", 0.3333, 1.0, 0.1215], ["N", 0.1667, 0.1667, 0.1215], ["N", 0.3333, 0.5, 0.1215], ["N", 0.5, 0.8333, 0.1215], ["N", 0.5, 0.3333, 0.1215], ["N", 0.6667, 0.6667, 0.1215], ["N", 0.8333, 1.0, 0.1215], ["N", 0.6667, 0.1667, 0.1215], ["N", 0.8333, 0.5, 0.1215], ["N", 0.0, 0.8333, 0.1215], ["N", 1.0, 0.3333, 0.1215], ["Ga", 0.1667, 0.6667, 0.1623], ["Ga", 0.3333, 1.0, 0.1623], ["Ga", 0.1667, 0.1667, 0.1623], ["Ga", 0.3333, 0.5, 0.1623], ["Ga", 0.5, 0.8333, 0.1623], ["Ga", 0.5, 0.3333, 0.1623], ["Ga", 0.6667, 0.6667, 0.1623], ["Ga", 0.8333, 1.0, 0.1623], ["Ga", 0.6667, 0.1667, 0.1623], ["Ga", 0.8333, 0.5, 0.1623], ["Ga", 0.0, 0.8333, 0.1623], ["Ga", 1.0, 0.3333, 0.1623], ["N", 0.0, 0.5, 0.1756], ["N", 0.1667, 0.8333, 0.1756], ["N", 0.0, 0.0, 0.1756], ["N", 0.1667, 0.3333, 0.1756], ["N", 0.3333, 0.6667, 0.1756], ["N", 0.3333, 0.1667, 0.1756], ["N", 0.5, 0.5, 0.1756], ["N", 0.6667, 0.8333, 0.1756], ["N", 0.5, 0.0, 0.1756], ["N", 0.6667, 0.3333, 0.1756], ["N", 0.8333, 0.6667, 0.1756], ["N", 0.8333, 0.1667, 0.1756], ["Ga", 0.0, 0.5, 0.2163], ["Ga", 0.1667, 0.8333, 0.2163], ["Ga", 0.0, 0.0, 0.2163], ["Ga", 0.1667, 0.3333, 0.2163], ["Ga", 0.3333, 0.6667, 0.2163], ["Ga", 0.3333, 0.1667, 0.2163], ["Ga", 0.5, 0.5, 0.2163], ["Ga", 0.6667, 0.8333, 0.2163], ["Ga", 0.5, 0.0, 0.2163], ["Ga", 0.6667, 0.3333, 0.2163], ["Ga", 0.8333, 0.6667, 0.2163], ["Ga", 0.8333, 0.1667, 0.2163], ["N", 0.1667, 0.6667, 0.2297], ["N", 0.3333, 1.0, 0.2297], ["N", 0.1667, 0.1667, 0.2297], ["N", 0.3333, 0.5, 0.2297], ["N", 0.5, 0.8333, 0.2297], ["N", 0.5, 0.3333, 0.2297], ["N", 0.6667, 0.6667, 0.2297], ["N", 0.8333, 1.0, 0.2297], ["N", 0.6667, 0.1667, 0.2297], ["N", 0.8333, 0.5, 0.2297], ["N", 0.0, 0.8333, 0.2297], ["N", 1.0, 0.3333, 0.2297], ["H", 0.3333, 1.0, 0.2509], ["H", 0.1667, 0.1667, 0.2509], ["H", 0.3333, 0.5, 0.2509], ["H", 0.5, 0.8333, 0.2509], ["H", 0.6667, 0.6667, 0.2509], ["H", 0.6667, 0.1667, 0.2509], ["H", 0.8333, 0.5, 0.2509], ["H", 0.0, 0.8333, 0.2509], ["H", 1.0, 0.3333, 0.2509], ["Y", 0.5721, 0.6925, 0.6564], ["O", 0.1299, 0.6013, 0.7327], ["Al", 0.3259, 0.5007, 0.9513], ["O", 0.7367, 0.9664, 0.7848], ["Al", 0.3786, 0.8496, 0.6345], ["N", 0.765, 0.5941, 0.8459], ["O", 0.8484, 0.1722, 0.6734], ["Al", 0.5593, 0.9313, 0.696], ["O", 0.6196, 0.6379, 0.9099], ["O", 0.0877, 0.1965, 0.7792], ["O", 0.2048, 0.3085, 0.669], ["O", 0.9522, 0.6887, 0.7842], ["Y", 0.1143, 0.4876, 0.8959], ["Y", 0.2359, 0.2092, 0.8811], ["Y", 0.1514, 0.4124, 0.7124], ["Y", 0.8063, 0.4254, 0.8626], ["Al", 0.215, 0.6025, 0.7646], ["O", 0.3481, 0.066, 0.8705], ["Al", 0.894, 0.7004, 0.8208], ["O", 0.6512, 0.8069, 0.9603], ["O", 0.6878, 0.8652, 0.6902], ["O", 0.2628, 0.7695, 0.7807], ["Y", 0.2015, 0.0834, 0.7522], ["O", 0.0676, 0.7775, 0.6785], ["O", 0.9209, 0.7451, 0.8983], ["Y", 0.9114, 0.4691, 0.7496], ["O", 0.3631, 0.6936, 0.6208], ["Y", 0.0497, 0.381, 0.8206], ["O", 0.4856, 0.0549, 0.9245], ["N", 0.5356, 0.3561, 0.7076], ["O", 0.1853, 0.8588, 0.9606], ["Y", 0.1678, 0.9729, 0.6475], ["Al", 0.6982, 0.7955, 0.7961], ["Y", 0.4581, 0.3319, 0.6519], ["Y", 0.7063, 0.0461, 0.827], ["O", 0.6451, 0.3387, 0.6254], ["N", 0.8048, 0.5975, 0.7294], ["O", 0.035, 0.4863, 0.8559], ["Al", 0.2566, 0.3654, 0.7766], ["O", 0.628, 0.3206, 0.9607], ["Al", 0.473, 0.3194, 0.9481], ["N", 0.036, 0.2289, 0.8955], ["O", 0.8634, 0.8378, 0.8107], ["Al", 0.7989, 0.2481, 0.7003], ["O", 0.6504, 0.2405, 0.8859], ["O", 0.7022, 0.3477, 0.7698], ["N", 0.9581, 0.9094, 0.7432], ["O", 0.2047, 0.9828, 0.7926], ["O", 0.2447, 0.1965, 0.8356], ["O", 0.7504, 0.9661, 0.8682], ["Y", 0.8964, 0.8057, 0.6992], ["Y", 0.5015, 0.6632, 0.7269], ["O", 0.1395, 0.5521, 0.6775], ["Y", 0.9716, 0.5637, 0.6571], ["O", 0.9714, 0.492, 0.9613], ["O", 0.1744, 0.3455, 0.9629], ["N", 0.4872, 0.4912, 0.9603], ["Al", 0.1712, 0.1658, 0.6893], ["Al", 0.6584, 0.2714, 0.8029], ["N", 0.1786, 0.7203, 0.9068], ["O", 0.2727, 0.4421, 0.8095], ["N", 0.9162, 0.2828, 0.7304], ["O", 0.9433, 0.1567, 0.8344], ["Al", 0.8568, 0.7305, 0.7575], ["Al", 0.1866, 0.0146, 0.9485], ["Y", 0.4577, 0.9595, 0.7641], ["O", 0.0584, 0.4922, 0.7834], ["Y", 0.8681, 0.0252, 0.6483], ["Al", 0.4616, 0.481, 0.9018], ["O", 0.1418, 0.2028, 0.7229], ["Y", 0.1244, 0.8615, 0.8796], ["N", 0.4187, 0.848, 0.67], ["Al", 0.6516, 0.66, 0.9468], ["Al", 0.4744, 0.159, 0.8971], ["O", 0.3659, 0.2927, 0.771], ["Al", 0.9289, 0.0931, 0.87], ["Y", 0.3815, 0.1171, 0.8255], ["O", 0.7247, 0.6221, 0.6735], ["O", 0.0129, 0.9864, 0.6216], ["Y", 0.2465, 0.7596, 0.7001], ["N", 0.544, 0.0778, 0.8043], ["N", 0.4632, 0.8339, 0.7287], ["O", 0.0247, 0.0104, 0.6773], ["O", 0.1703, 0.0323, 0.9135], ["N", 0.8099, 0.4045, 0.6826], ["O", 0.3994, 0.4456, 0.8679], ["O", 0.4009, 0.5762, 0.6876], ["Y", 0.9689, 0.6437, 0.9327], ["O", 0.5093, 0.0101, 0.6206], ["O", 0.3089, 0.1237, 0.683], ["Y", 0.7667, 0.7623, 0.8736], ["O", 0.8301, 0.1604, 0.62], ["O", 0.3176, 0.5003, 0.9152], ["O", 0.8957, 0.4466, 0.9072], ["O", 0.6964, 0.8465, 0.6245], ["O", 0.3721, 0.0578, 0.7357], ["O", 0.3307, 0.1656, 0.9641], ["Y", 0.6832, 0.1846, 0.647], ["Y", 0.05, 0.0479, 0.8171], ["N", 0.4449, 0.3063, 0.9107], ["O", 0.0104, 0.9877, 0.8638], ["Y", 0.4806, 0.4899, 0.8279], ["O", 0.3304, 0.6558, 0.9628], ["O", 0.6735, 0.6746, 0.7684], ["N", 0.3037, 0.5084, 0.751], ["O", 0.5532, 0.3301, 0.8198], ["O", 0.0476, 0.4884, 0.6224], ["O", 0.7999, 0.2935, 0.824], ["Y", 0.2402, 0.4917, 0.6452], ["Al", 0.467, 0.1641, 0.7059], ["O", 0.2109, 0.8316, 0.6224], ["Y", 0.5741, 0.4222, 0.7523], ["Y", 0.0097, 0.1665, 0.9397], ["Y", 0.737, 0.2594, 0.93], ["O", 0.8308, 0.1671, 0.9587], ["O", 0.3264, 0.1591, 0.624], ["Y", 0.9086, 0.0915, 0.75], ["Y", 0.3502, 0.8302, 0.9341], ["Al", 0.1347, 0.7985, 0.7963], ["O", 0.0368, 0.0109, 0.9632], ["Al", 0.7165, 0.488, 0.6973], ["N", 0.6035, 0.1188, 0.6965], ["N", 0.4512, 0.4945, 0.6279], ["O", 0.8037, 0.6599, 0.9602], ["O", 0.5797, 0.7208, 0.8228], ["O", 0.0773, 0.7854, 0.8316]]}, "structure_after_r2scan": {"lattice_angstrom": [[9.567, 5.524, 0.0], [-9.567, 5.524, 0.0], [0.0, 0.0, 48.021]], "sites_fractional": [["Ga", 0.012, 0.5, 0.5863], ["Ga", 0.1762, 0.8331, 0.584], ["Ga", 0.0017, 0.999, 0.5848], ["Ga", 0.1689, 0.3329, 0.577], ["Ga", 0.3412, 0.6727, 0.5835], ["Ga", 0.3371, 0.1667, 0.5863], ["Ga", 0.4933, 0.497, 0.5898], ["Ga", 0.6725, 0.8379, 0.5863], ["Ga", 0.5072, 0.0066, 0.5831], ["Ga", 0.6625, 0.3349, 0.5871], ["Ga", 0.8339, 0.6666, 0.578], ["Ga", 0.8335, 0.1654, 0.5834], ["N", 0.1711, 0.6665, 0.5703], ["N", 0.3366, 0.0028, 0.5704], ["N", 0.1697, 0.1655, 0.5709], ["N", 0.335, 0.5027, 0.5706], ["N", 0.5087, 0.8384, 0.5704], ["N", 0.4993, 0.3365, 0.572], ["N", 0.6643, 0.6643, 0.5723], ["N", 0.8376, 0.9998, 0.5704], ["N", 0.671, 0.1751, 0.5705], ["N", 0.8386, 0.4992, 0.5732], ["N", 0.0055, 0.8323, 0.5712], ["N", 0.0011, 0.3324, 0.57], ["Ga", 0.1673, 0.6666, 0.5303], ["Ga", 0.3342, 0.001, 0.5304], ["Ga", 0.1676, 0.1649, 0.5299], ["Ga", 0.3358, 0.5023, 0.5298], ["Ga", 0.5018, 0.8347, 0.5304], ["Ga", 0.4998, 0.3341, 0.5316], ["Ga", 0.6636, 0.6662, 0.5308], ["Ga", 0.8332, 0.9995, 0.5305], ["Ga", 0.6667, 0.168, 0.5305], ["Ga", 0.8336, 0.4973, 0.5308], ["Ga", 0.0024, 0.8346, 0.5299], ["Ga", 0.9985, 0.3331, 0.5295], ["N", 0.0, 0.5, 0.5169], ["N", 0.1667, 0.8333, 0.5169], ["N", 0.0, 0.0, 0.5169], ["N", 0.1667, 0.3333, 0.5169], ["N", 0.3333, 0.6667, 0.5169], ["N", 0.3333, 0.1667, 0.5169], ["N", 0.5, 0.5, 0.5169], ["N", 0.6667, 0.8333, 0.5169], ["N", 0.5, 0.0, 0.5169], ["N", 0.6667, 0.3333, 0.5169], ["N", 0.8333, 0.6667, 0.5169], ["N", 0.8333, 0.1667, 0.5169], ["Ga", 0.0, 0.5, 0.4761], ["Ga", 0.1667, 0.8333, 0.4761], ["Ga", 0.0, 0.0, 0.4761], ["Ga", 0.1667, 0.3333, 0.4761], ["Ga", 0.3333, 0.6667, 0.4761], ["Ga", 0.3333, 0.1667, 0.4761], ["Ga", 0.5, 0.5, 0.4761], ["Ga", 0.6667, 0.8333, 0.4761], ["Ga", 0.5, 0.0, 0.4761], ["Ga", 0.6667, 0.3333, 0.4761], ["Ga", 0.8333, 0.6667, 0.4761], ["Ga", 0.8333, 0.1667, 0.4761], ["N", 0.1667, 0.6667, 0.4628], ["N", 0.3333, 1.0, 0.4628], ["N", 0.1667, 0.1667, 0.4628], ["N", 0.3333, 0.5, 0.4628], ["N", 0.5, 0.8333, 0.4628], ["N", 0.5, 0.3333, 0.4628], ["N", 0.6667, 0.6667, 0.4628], ["N", 0.8333, 1.0, 0.4628], ["N", 0.6667, 0.1667, 0.4628], ["N", 0.8333, 0.5, 0.4628], ["N", 0.0, 0.8333, 0.4628], ["N", 1.0, 0.3333, 0.4628], ["Ga", 0.1667, 0.6667, 0.422], ["Ga", 0.3333, 1.0, 0.422], ["Ga", 0.1667, 0.1667, 0.422], ["Ga", 0.3333, 0.5, 0.422], ["Ga", 0.5, 0.8333, 0.422], ["Ga", 0.5, 0.3333, 0.422], ["Ga", 0.6667, 0.6667, 0.422], ["Ga", 0.8333, 1.0, 0.422], ["Ga", 0.6667, 0.1667, 0.422], ["Ga", 0.8333, 0.5, 0.422], ["Ga", 0.0, 0.8333, 0.422], ["Ga", 1.0, 0.3333, 0.422], ["N", 0.0, 0.5, 0.4087], ["N", 0.1667, 0.8333, 0.4087], ["N", 0.0, 0.0, 0.4087], ["N", 0.1667, 0.3333, 0.4087], ["N", 0.3333, 0.6667, 0.4087], ["N", 0.3333, 0.1667, 0.4087], ["N", 0.5, 0.5, 0.4087], ["N", 0.6667, 0.8333, 0.4087], ["N", 0.5, 0.0, 0.4087], ["N", 0.6667, 0.3333, 0.4087], ["N", 0.8333, 0.6667, 0.4087], ["N", 0.8333, 0.1667, 0.4087], ["Ga", 0.0, 0.5, 0.3679], ["Ga", 0.1667, 0.8333, 0.3679], ["Ga", 0.0, 0.0, 0.3679], ["Ga", 0.1667, 0.3333, 0.3679], ["Ga", 0.3333, 0.6667, 0.3679], ["Ga", 0.3333, 0.1667, 0.3679], ["Ga", 0.5, 0.5, 0.3679], ["Ga", 0.6667, 0.8333, 0.3679], ["Ga", 0.5, 0.0, 0.3679], ["Ga", 0.6667, 0.3333, 0.3679], ["Ga", 0.8333, 0.6667, 0.3679], ["Ga", 0.8333, 0.1667, 0.3679], ["N", 0.1667, 0.6667, 0.3546], ["N", 0.3333, 1.0, 0.3546], ["N", 0.1667, 0.1667, 0.3546], ["N", 0.3333, 0.5, 0.3546], ["N", 0.5, 0.8333, 0.3546], ["N", 0.5, 0.3333, 0.3546], ["N", 0.6667, 0.6667, 0.3546], ["N", 0.8333, 1.0, 0.3546], ["N", 0.6667, 0.1667, 0.3546], ["N", 0.8333, 0.5, 0.3546], ["N", 0.0, 0.8333, 0.3546], ["N", 1.0, 0.3333, 0.3546], ["H", 0.3333, 1.0, 0.3334], ["H", 0.1667, 0.1667, 0.3334], ["H", 0.3333, 0.5, 0.3334], ["H", 0.5, 0.8333, 0.3334], ["H", 0.6667, 0.6667, 0.3334], ["H", 0.6667, 0.1667, 0.3334], ["H", 0.8333, 0.5, 0.3334], ["H", 0.0, 0.8333, 0.3334], ["H", 1.0, 0.3333, 0.3334], ["Ga", 0.99, 0.4929, 0.9972], ["Ga", 0.163, 0.8299, 0.9996], ["Ga", 0.9992, 0.9959, 0.0011], ["Ga", 0.1632, 0.3314, 0.001], ["Ga", 0.3279, 0.6633, 0.001], ["Ga", 0.3303, 0.168, 0.0028], ["Ga", 0.4976, 0.4995, 0.0002], ["Ga", 0.6648, 0.8297, 0.9974], ["Ga", 0.4991, 0.0013, 0.0068], ["Ga", 0.6624, 0.3354, 0.9989], ["Ga", 0.8258, 0.6626, 0.9986], ["Ga", 0.8343, 0.1646, 0.997], ["N", 0.1597, 0.6627, 0.0125], ["N", 0.3298, 0.9978, 0.014], ["N", 0.1633, 0.1658, 0.0148], ["N", 0.3303, 0.4986, 0.0142], ["N", 0.4983, 0.8329, 0.0129], ["N", 0.4979, 0.3328, 0.0144], ["N", 0.6634, 0.666, 0.0138], ["N", 0.8305, 0.9975, 0.012], ["N", 0.6684, 0.1685, 0.012], ["N", 0.8275, 0.4981, 0.0131], ["N", 0.9964, 0.8274, 0.0131], ["N", 0.9955, 0.3306, 0.0128], ["Ga", 0.1646, 0.6653, 0.0534], ["Ga", 0.3311, 0.9993, 0.0551], ["Ga", 0.1657, 0.1671, 0.0547], ["Ga", 0.3332, 0.4992, 0.0543], ["Ga", 0.5005, 0.8314, 0.0543], ["Ga", 0.5008, 0.3345, 0.0544], ["Ga", 0.6668, 0.6666, 0.0537], ["Ga", 0.8326, 0.9998, 0.0531], ["Ga", 0.6698, 0.1696, 0.054], ["Ga", 0.8331, 0.5006, 0.0533], ["Ga", 0.9987, 0.8316, 0.0537], ["Ga", 0.9993, 0.3335, 0.0533], ["N", 0.0, 0.5, 0.0674], ["N", 0.1667, 0.8333, 0.0674], ["N", 0.0, 0.0, 0.0674], ["N", 0.1667, 0.3333, 0.0674], ["N", 0.3333, 0.6667, 0.0674], ["N", 0.3333, 0.1667, 0.0674], ["N", 0.5, 0.5, 0.0674], ["N", 0.6667, 0.8333, 0.0674], ["N", 0.5, 0.0, 0.0674], ["N", 0.6667, 0.3333, 0.0674], ["N", 0.8333, 0.6667, 0.0674], ["N", 0.8333, 0.1667, 0.0674], ["Ga", 0.0, 0.5, 0.1082], ["Ga", 0.1667, 0.8333, 0.1082], ["Ga", 0.0, 0.0, 0.1082], ["Ga", 0.1667, 0.3333, 0.1082], ["Ga", 0.3333, 0.6667, 0.1082], ["Ga", 0.3333, 0.1667, 0.1082], ["Ga", 0.5, 0.5, 0.1082], ["Ga", 0.6667, 0.8333, 0.1082], ["Ga", 0.5, 0.0, 0.1082], ["Ga", 0.6667, 0.3333, 0.1082], ["Ga", 0.8333, 0.6667, 0.1082], ["Ga", 0.8333, 0.1667, 0.1082], ["N", 0.1667, 0.6667, 0.1215], ["N", 0.3333, 1.0, 0.1215], ["N", 0.1667, 0.1667, 0.1215], ["N", 0.3333, 0.5, 0.1215], ["N", 0.5, 0.8333, 0.1215], ["N", 0.5, 0.3333, 0.1215], ["N", 0.6667, 0.6667, 0.1215], ["N", 0.8333, 1.0, 0.1215], ["N", 0.6667, 0.1667, 0.1215], ["N", 0.8333, 0.5, 0.1215], ["N", 0.0, 0.8333, 0.1215], ["N", 1.0, 0.3333, 0.1215], ["Ga", 0.1667, 0.6667, 0.1623], ["Ga", 0.3333, 1.0, 0.1623], ["Ga", 0.1667, 0.1667, 0.1623], ["Ga", 0.3333, 0.5, 0.1623], ["Ga", 0.5, 0.8333, 0.1623], ["Ga", 0.5, 0.3333, 0.1623], ["Ga", 0.6667, 0.6667, 0.1623], ["Ga", 0.8333, 1.0, 0.1623], ["Ga", 0.6667, 0.1667, 0.1623], ["Ga", 0.8333, 0.5, 0.1623], ["Ga", 0.0, 0.8333, 0.1623], ["Ga", 1.0, 0.3333, 0.1623], ["N", 0.0, 0.5, 0.1756], ["N", 0.1667, 0.8333, 0.1756], ["N", 0.0, 0.0, 0.1756], ["N", 0.1667, 0.3333, 0.1756], ["N", 0.3333, 0.6667, 0.1756], ["N", 0.3333, 0.1667, 0.1756], ["N", 0.5, 0.5, 0.1756], ["N", 0.6667, 0.8333, 0.1756], ["N", 0.5, 0.0, 0.1756], ["N", 0.6667, 0.3333, 0.1756], ["N", 0.8333, 0.6667, 0.1756], ["N", 0.8333, 0.1667, 0.1756], ["Ga", 0.0, 0.5, 0.2163], ["Ga", 0.1667, 0.8333, 0.2163], ["Ga", 0.0, 0.0, 0.2163], ["Ga", 0.1667, 0.3333, 0.2163], ["Ga", 0.3333, 0.6667, 0.2163], ["Ga", 0.3333, 0.1667, 0.2163], ["Ga", 0.5, 0.5, 0.2163], ["Ga", 0.6667, 0.8333, 0.2163], ["Ga", 0.5, 0.0, 0.2163], ["Ga", 0.6667, 0.3333, 0.2163], ["Ga", 0.8333, 0.6667, 0.2163], ["Ga", 0.8333, 0.1667, 0.2163], ["N", 0.1667, 0.6667, 0.2297], ["N", 0.3333, 1.0, 0.2297], ["N", 0.1667, 0.1667, 0.2297], ["N", 0.3333, 0.5, 0.2297], ["N", 0.5, 0.8333, 0.2297], ["N", 0.5, 0.3333, 0.2297], ["N", 0.6667, 0.6667, 0.2297], ["N", 0.8333, 1.0, 0.2297], ["N", 0.6667, 0.1667, 0.2297], ["N", 0.8333, 0.5, 0.2297], ["N", 0.0, 0.8333, 0.2297], ["N", 1.0, 0.3333, 0.2297], ["H", 0.3333, 1.0, 0.2509], ["H", 0.1667, 0.1667, 0.2509], ["H", 0.3333, 0.5, 0.2509], ["H", 0.5, 0.8333, 0.2509], ["H", 0.6667, 0.6667, 0.2509], ["H", 0.6667, 0.1667, 0.2509], ["H", 0.8333, 0.5, 0.2509], ["H", 0.0, 0.8333, 0.2509], ["H", 1.0, 0.3333, 0.2509], ["Y", 0.5849, 0.6873, 0.6555], ["O", 0.12, 0.5963, 0.7339], ["Al", 0.3249, 0.498, 0.9508], ["O", 0.7341, 0.9612, 0.7848], ["Al", 0.3745, 0.8514, 0.6351], ["N", 0.7668, 0.5919, 0.8465], ["O", 0.8521, 0.175, 0.6747], ["Al", 0.5488, 0.9259, 0.6953], ["O", 0.6215, 0.6351, 0.9099], ["O", 0.0846, 0.1945, 0.7794], ["O", 0.2013, 0.3086, 0.6692], ["O", 0.9502, 0.6858, 0.7844], ["Y", 0.117, 0.4915, 0.8941], ["Y", 0.2371, 0.2115, 0.8801], ["Y", 0.1308, 0.4033, 0.7133], ["Y", 0.8033, 0.4196, 0.8624], ["Al", 0.2084, 0.5978, 0.7652], ["O", 0.3488, 0.0714, 0.8714], ["Al", 0.8944, 0.6984, 0.8213], ["O", 0.6485, 0.8031, 0.9602], ["O", 0.683, 0.8683, 0.687], ["O", 0.2608, 0.7673, 0.7804], ["Y", 0.199, 0.0828, 0.752], ["O", 0.0621, 0.7757, 0.679], ["O", 0.9236, 0.7546, 0.8998], ["Y", 0.9039, 0.465, 0.7515], ["O", 0.366, 0.6983, 0.6212], ["Y", 0.0461, 0.3733, 0.8205], ["O", 0.4595, 0.0436, 0.9255], ["N", 0.5331, 0.3518, 0.7074], ["O", 0.1837, 0.8551, 0.9605], ["Y", 0.1668, 0.9708, 0.6486], ["Al", 0.6969, 0.7915, 0.7965], ["Y", 0.4536, 0.3284, 0.6525], ["Y", 0.699, 0.0351, 0.827], ["O", 0.6445, 0.3377, 0.6252], ["N", 0.7994, 0.5934, 0.7298], ["O", 0.0327, 0.484, 0.8548], ["Al", 0.2536, 0.3629, 0.7765], ["O", 0.6273, 0.3191, 0.9609], ["Al", 0.4731, 0.3181, 0.948], ["N", 0.0346, 0.2331, 0.8944], ["O", 0.8613, 0.8339, 0.8112], ["Al", 0.7936, 0.2437, 0.7015], ["O", 0.6551, 0.2417, 0.8899], ["O", 0.6936, 0.3432, 0.7709], ["N", 0.9544, 0.9048, 0.7433], ["O", 0.2014, 0.9805, 0.7919], ["O", 0.2427, 0.1953, 0.835], ["O", 0.7488, 0.9624, 0.869], ["Y", 0.8938, 0.8034, 0.6998], ["Y", 0.4914, 0.6541, 0.7265], ["O", 0.1357, 0.5515, 0.6793], ["Y", 0.9697, 0.5625, 0.658], ["O", 0.9501, 0.4753, 0.9605], ["O", 0.1742, 0.3412, 0.9623], ["N", 0.4868, 0.4898, 0.9605], ["Al", 0.1666, 0.1661, 0.6895], ["Al", 0.6526, 0.2644, 0.8038], ["N", 0.1776, 0.7224, 0.906], ["O", 0.2719, 0.4413, 0.8092], ["N", 0.907, 0.2779, 0.7321], ["O", 0.936, 0.1487, 0.8338], ["Al", 0.8527, 0.7262, 0.7579], ["Al", 0.1898, 0.014, 0.9484], ["Y", 0.4557, 0.9563, 0.7638], ["O", 0.0542, 0.4893, 0.7844], ["Y", 0.8658, 0.0249, 0.6495], ["Al", 0.4619, 0.4809, 0.9013], ["O", 0.1331, 0.1992, 0.7231], ["Y", 0.1243, 0.8663, 0.8795], ["N", 0.3986, 0.8558, 0.6712], ["Al", 0.6516, 0.6574, 0.9467], ["Al", 0.4754, 0.1607, 0.8986], ["O", 0.363, 0.2911, 0.7707], ["Al", 0.9264, 0.0919, 0.8696], ["Y", 0.3768, 0.1111, 0.8257], ["O", 0.7296, 0.619, 0.6733], ["O", 0.0134, 0.9877, 0.6221], ["Y", 0.237, 0.7609, 0.7023], ["N", 0.5384, 0.071, 0.8047], ["N", 0.4594, 0.8274, 0.7283], ["O", 0.022, 0.0089, 0.6777], ["O", 0.1608, 0.042, 0.9146], ["N", 0.8066, 0.3988, 0.6825], ["O", 0.3991, 0.4457, 0.8676], ["O", 0.4095, 0.5819, 0.6851], ["Y", 0.9742, 0.65, 0.9321], ["O", 0.5107, 0.0089, 0.6209], ["O", 0.3049, 0.1253, 0.6832], ["Y", 0.767, 0.7612, 0.8736], ["O", 0.8291, 0.16, 0.6206], ["O", 0.3214, 0.506, 0.9149], ["O", 0.9049, 0.458, 0.9062], ["O", 0.7009, 0.8445, 0.6237], ["O", 0.3634, 0.048, 0.7348], ["O", 0.3312, 0.1655, 0.9644], ["Y", 0.6855, 0.1883, 0.6481], ["Y", 0.0478, 0.0451, 0.8168], ["N", 0.4438, 0.3078, 0.9108], ["O", 0.0117, 0.9898, 0.8637], ["Y", 0.4793, 0.488, 0.8274], ["O", 0.3238, 0.6492, 0.963], ["O", 0.6692, 0.6686, 0.7692], ["N", 0.2954, 0.5036, 0.7506], ["O", 0.5497, 0.324, 0.8213], ["O", 0.0498, 0.4923, 0.6229], ["O", 0.7952, 0.2868, 0.8244], ["Y", 0.2489, 0.5023, 0.6481], ["Al", 0.4623, 0.1591, 0.7059], ["O", 0.2084, 0.8326, 0.622], ["Y", 0.5714, 0.4208, 0.7523], ["Y", 0.0162, 0.1579, 0.9374], ["Y", 0.7629, 0.2822, 0.9319], ["O", 0.8396, 0.1641, 0.9584], ["O", 0.3264, 0.1561, 0.6242], ["Y", 0.904, 0.0874, 0.7507], ["Y", 0.3495, 0.8244, 0.9333], ["Al", 0.1331, 0.7973, 0.7961], ["O", 0.0393, 0.0067, 0.964], ["Al", 0.7147, 0.4833, 0.6977], ["N", 0.6007, 0.1157, 0.6966], ["N", 0.4512, 0.4914, 0.6275], ["O", 0.8037, 0.6585, 0.9603], ["O", 0.58, 0.7221, 0.8236], ["O", 0.0794, 0.7897, 0.8316]]}, "definitions": "The barrier for holes is the channel's valence edge less the insulator's, and that for electrons is the insulator's conduction edge less the channel's. By our own rule, the glass's valence edge passes over one filled level for every 20 anions, which in oxides usually puts it 0.2 to 0.7 eV under the highest, and with nitrogen can put it further. Its conduction edge passes over up to as many empty levels that are spread over fewer than ten atoms.", "run_times": ["r²SCAN and HSE06 on the channel's crystal (4 atoms): 11 s on 16 vCPUs (Intel Xeon).", "melt, quench and vibrations of the glass with PET-MAD, 6 runs (111 atoms): 3,149 to 3,688 s each on 4 vCPUs (AMD EPYC).", "r²SCAN relaxation of the glass in the DFT code, 6 runs (111 atoms): 101 to 685 s each on 16 vCPUs (AMD EPYC, Intel Xeon).", "levels of the glass in the DFT code, once with HSE06 and twice with dielectric-dependent PBE0, 6 runs (111 atoms): 219 to 407 s each on 16 vCPUs (AMD EPYC, Intel Xeon).", "melt and quench of the insulator on the channel with PET-MAD, 10 runs (294 atoms): 663 to 2,223 s each on 16 vCPUs (AMD EPYC, Intel Xeon).", "r²SCAN relaxation of the stack in the DFT code, 10 runs (384 atoms): 368 to 1,001 s each on 16 vCPUs (AMD EPYC, Intel Xeon)."]}